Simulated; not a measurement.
{"material": "amorphous Si₉₀N₁₀ at 2.263 g/cm³", "family": "covalent amorphous films", "design": {"base": "Si", "second": "N", "second_percent": 10, "third": null, "third_percent": 0, "fourth": null, "fourth_percent": 0, "packing": 94}, "nominal_atomic_percent": {"N": 10.0, "Si": 90.0}, "method": "One cell of this glass, which learned potentials quenched from the melt and DFT then relaxed. One cell's values scatter about the glass's. Springs hindered gas molecules from forming while it was hot, and where there is Si they also hinder any O from bonding to C or H. The density is an input. So fast a quench leaves far more dangling bonds than a real film has, and the composition may really crystallise or unmix. VASP then calculated the cells in r²SCAN+rVV10 at one k-point, without spin. A cell counts as relaxed if no force is over 0.15 eV/Å. A learned potential proposes how the ions follow a strain or a field, and directions in which it slides are pinned. That can leave one cell's modulus a fifth too high. The moduli are Voigt's averages, an upper bound. Neighbours are counted within 0.4 Å of the sum of their covalent radii but not across four-membered rings, and their means are over the atoms other than hydrogen. The mean bond length averages each kind of bond's median, and leaves out bonds to hydrogen. The formation energy is from the elements' crystals and molecules, whose runs had their own cutoff and k-meshes, with no correction. The electrons' responses are plain r²SCAN's. The spectrum is of independent electrons on a finer mesh, with the empty bands raised by HSE06's shift. The index is at 633 nm, from ε∞ in a finite field, with that spectrum's dispersion. A defect's absorption can pull a cell's index below √ε∞.", "check_against_measurements": {"summary": "Against measurements on deposited films, at their measured densities, this method's mean error, and its root-mean-square error in a change, were: Young's modulus 15% high and 31% (9 cases, and 4 with no value); index 31% high and 76% (10 cases, and 7 with no value); dielectric constant κ 4% low and 23% (13 cases, and 1 with no value). Over amorphous materials of all sorts, they were 1% high and 2% for 50 bond lengths, and 1% high and 13% for 53 coordination numbers. The index did no better than predicting no change. No formation energy or thermal conductivity was compared.", "properties": {"Young's modulus": {"bar": "missed, with an error in a change of 31%, against a bar of 22% and 143% for predicting no change", "least_change_taken_as_resolved": "37%"}, "dielectric constant κ": {"bar": "missed, with an error in a change of 23%, against a bar of 15% and 40% for predicting no change", "least_change_taken_as_resolved": "27%"}, "mean bond length": {"bar": "missed, with an error in a change of 2.7% among films, against a bar of 2% and 22% for predicting no change", "least_change_taken_as_resolved": "4%"}, "mean coordination number": {"bar": "missed, with an error in a change of 13% (15% among films), against a bar of 10% and 69% for predicting no change", "least_change_taken_as_resolved": "17%"}}, "failed": {"refractive index": "an error in a change of 76%, against a bar of 3.5% and 18% for predicting no change"}}, "atoms_in_the_cell": {"N": 10, "Si": 90}, "density_g_per_cm3": 2.263, "youngs_modulus_gpa": 116.282, "mean_coordination": 3.86, "mean_bond_length_angstrom": 2.295, "formation_energy_ev_per_atom": 0.113, "pressure_gpa": -2.922, "bulk_modulus_gpa": 69.14, "shear_modulus_gpa": 47.669, "hse06_gap_between_levels_at_gamma_ev": 0.417, "failures": ["It gave no response to a field. Its gap in r²SCAN is under 0.25 eV, which is too narrow for a finite field."], "structure_from_the_learned_potential": {"cubic_cell_side_angstrom": 12.509, "positions_angstrom": {"N": [[7.692, 1.386, 9.201], [6.291, 12.296, 7.272], [11.676, 3.446, 4.175], [7.588, 8.331, 0.917], [11.989, 1.349, 6.086], [6.79, 2.656, 11.591], [8.481, 8.753, 10.661], [8.32, 11.132, 9.095], [0.936, 1.284, 3.79], [0.886, 7.475, 10.685]], "Si": [[1.867, 7.285, 5.352], [4.173, 7.579, 0.853], [11.332, 0.062, 9.983], [1.601, 5.748, 3.406], [6.59, 3.346, 0.658], [1.889, 11.288, 5.279], [10.972, 9.71, 0.237], [2.964, 0.321, 11.092], [9.557, 1.371, 1.332], [1.73, 6.277, 11.695], [7.224, 8.206, 11.739], [7.297, 2.979, 8.538], [12.314, 0.115, 3.055], [0.133, 8.547, 6.588], [8.577, 9.221, 5.941], [9.039, 9.173, 1.581], [8.315, 12.371, 12.4], [4.818, 10.917, 1.968], [3.986, 8.364, 9.72], [4.087, 8.036, 5.014], [1.024, 10.594, 3.082], [10.944, 2.354, 9.216], [10.498, 10.66, 6.666], [5.079, 12.26, 10.274], [3.955, 9.808, 0.141], [8.399, 11.16, 2.773], [7.165, 10.51, 4.596], [6.948, 8.519, 7.597], [8.719, 4.894, 8.113], [6.859, 6.334, 8.444], [12.127, 11.681, 12.066], [6.895, 0.089, 5.636], [2.064, 1.422, 9.22], [11.873, 1.024, 0.951], [0.634, 3.268, 9.474], [1.191, 4.892, 7.815], [2.753, 11.937, 2.11], [9.19, 0.202, 6.212], [9.93, 0.286, 3.501], [5.457, 9.907, 10.799], [10.386, 7.532, 2.725], [1.267, 9.914, 8.187], [9.652, 4.145, 10.191], [1.763, 8.932, 10.194], [1.895, 10.78, 11.699], [10.076, 10.849, 9.042], [9.142, 7.23, 4.805], [7.492, 9.693, 9.537], [3.381, 4.428, 4.273], [8.078, 3.785, 4.004], [8.723, 3.575, 1.75], [5.115, 1.828, 1.636], [11.056, 5.343, 11.655], [0.615, 12.148, 8.569], [10.238, 8.977, 10.584], [6.369, 7.67, 2.072], [10.251, 3.768, 5.188], [0.903, 2.814, 1.008], [4.08, 6.544, 11.231], [11.726, 7.112, 10.149], [5.134, 5.95, 4.881], [12.316, 4.282, 2.745], [6.29, 2.329, 5.015], [5.159, 5.379, 7.12], [4.533, 8.589, 7.31], [7.048, 1.082, 10.838], [1.863, 7.11, 1.474], [3.507, 1.894, 7.433], [5.487, 3.094, 7.135], [7.785, 12.501, 8.156], [0.606, 4.215, 11.625], [3.006, 6.35, 7.316], [6.352, 6.117, 10.772], [6.639, 12.336, 1.518], [7.342, 3.99, 10.622], [7.233, 6.079, 3.801], [10.117, 5.757, 6.417], [4.664, 12.336, 7.89], [5.455, 9.323, 3.558], [0.301, 2.361, 4.96], [10.534, 2.017, 6.811], [11.951, 6.553, 7.739], [2.116, 3.444, 6.085], [2.929, 1.364, 0.705], [3.262, 10.558, 7.109], [10.454, 5.349, 1.529], [2.57, 0.67, 4.051], [12.488, 8.68, 1.916], [12.45, 12.188, 6.381], [4.303, 2.319, 3.754]]}}, "structure_relaxed_by_dft": {"cubic_cell_side_angstrom": 12.509, "positions_angstrom": {"N": [[7.665, 1.416, 9.213], [6.26, 12.278, 7.299], [11.672, 3.445, 4.174], [7.609, 8.342, 0.937], [11.98, 1.357, 6.064], [6.806, 2.661, 11.614], [8.466, 8.764, 10.673], [8.274, 11.175, 9.173], [0.946, 1.316, 3.76], [0.879, 7.466, 10.672]], "Si": [[1.878, 7.275, 5.367], [4.208, 7.551, 0.873], [11.335, 0.066, 9.967], [1.601, 5.759, 3.417], [6.647, 3.172, 0.729], [1.854, 11.284, 5.273], [10.973, 9.73, 0.231], [2.938, 0.285, 11.09], [9.566, 1.387, 1.255], [1.743, 6.269, 11.676], [7.207, 8.233, 11.76], [7.296, 3.009, 8.542], [12.316, 0.141, 3.012], [0.117, 8.492, 6.502], [8.579, 9.244, 5.948], [9.055, 9.201, 1.592], [8.341, 12.374, 12.347], [4.874, 10.921, 1.928], [3.976, 8.405, 9.722], [4.089, 8.041, 5.013], [1.036, 10.619, 3.057], [10.932, 2.344, 9.203], [10.4, 10.754, 6.677], [5.06, 12.262, 10.277], [3.942, 9.784, 0.143], [8.408, 11.173, 2.803], [7.158, 10.518, 4.615], [6.966, 8.531, 7.603], [8.738, 4.889, 8.117], [6.886, 6.338, 8.438], [12.134, 11.695, 12.048], [6.862, 0.086, 5.664], [2.035, 1.377, 9.218], [11.885, 1.057, 0.905], [0.627, 3.234, 9.477], [1.202, 4.858, 7.836], [2.804, 11.938, 2.131], [9.128, 0.238, 6.27], [9.938, 0.326, 3.436], [5.446, 9.908, 10.804], [10.407, 7.551, 2.728], [1.249, 9.86, 8.131], [9.673, 4.138, 10.189], [1.74, 8.929, 10.162], [1.865, 10.745, 11.694], [10.041, 10.875, 9.054], [9.174, 7.249, 4.817], [7.47, 9.697, 9.54], [3.391, 4.431, 4.289], [8.064, 3.788, 4.036], [8.749, 3.616, 1.774], [5.069, 1.79, 1.668], [11.064, 5.344, 11.642], [0.598, 12.108, 8.53], [10.227, 8.987, 10.576], [6.399, 7.669, 2.097], [10.238, 3.771, 5.192], [0.913, 2.835, 1.003], [4.084, 6.56, 11.233], [11.714, 7.112, 10.141], [5.159, 5.957, 4.893], [12.329, 4.289, 2.752], [6.285, 2.316, 5.039], [5.189, 5.361, 7.125], [4.559, 8.603, 7.305], [7.034, 1.077, 10.838], [1.891, 7.101, 1.474], [3.502, 1.864, 7.448], [5.479, 3.076, 7.16], [7.748, 0.003, 8.191], [0.623, 4.21, 11.609], [3.023, 6.272, 7.283], [6.347, 6.14, 10.751], [6.706, 12.333, 1.499], [7.368, 4.017, 10.646], [7.256, 6.097, 3.819], [10.135, 5.76, 6.42], [4.622, 12.303, 7.897], [5.448, 9.33, 3.564], [0.308, 2.364, 4.95], [10.515, 2.02, 6.797], [11.977, 6.529, 7.741], [2.13, 3.416, 6.093], [2.907, 1.337, 0.693], [3.244, 10.536, 7.09], [10.487, 5.38, 1.523], [2.578, 0.674, 4.073], [0.005, 8.688, 1.905], [12.399, 12.175, 6.357], [4.3, 2.323, 3.784]]}}, "run_times": ["melt and quenches on learned NEPs in LAMMPS, and an anneal on PET-MAD-S 1.6, 6 runs (100 atoms): 2,478 to 3,132 s each on 4 vCPUs (AMD EPYC, Intel Xeon).", "r²SCAN+rVV10 relaxation in VASP, 6 runs (100 atoms): 254 to 1,495 s each on 16 vCPUs (AMD EPYC, Intel Xeon).", "a step, with no result, 4 runs: 72 to 100 s each on 16 vCPUs (AMD EPYC, Intel Xeon).", "r²SCAN+rVV10 elastic constants in VASP, 6 runs (100 atoms): 699 to 1,389 s each on 16 vCPUs (AMD EPYC, Intel Xeon).", "HSE06 levels in VASP, 4 runs (100 atoms): 93 to 334 s each on 16 vCPUs (AMD EPYC, Intel Xeon).", "r²SCAN optical spectrum in VASP, 4 runs (100 atoms): 391 to 582 s each on 16 vCPUs (AMD EPYC, Intel Xeon)."]}